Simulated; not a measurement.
{"formula": "BaGe2P2", "space_group": "P4_2mc", "property": "point defect", "of": {"defect": "C on P's site"}, "method": {"name": "HSE06 supercell at one k-point, with the atoms held where r²SCAN left them after a search in PBEsol, and corrected for its size", "program": "VASP 6.6.1, with our DFT code for the band gap and the permittivities, and pydefect 0.10.1 for the correction", "known_error": "Only two deep acceptors' levels were checked, which were 0.06 and 0.13 eV deeper than measured."}, "notes": ["Charges from +1 to −3 were calculated, in a supercell of 60 atoms whose images lie 10.8 Å apart. There, at one mean-value k-point, away from Γ, VASP relaxed 13 defect structures with PBEsol, and then, with r²SCAN, the best at each charge that the defect held. A relaxation stops, often at its first step in the second functional, once it is predicted to gain under 4 meV more in the first or 8 meV in the second, and that gain is counted. One that runs out of steps may have up to 50 meV left. The size correction (after Kumagai and Oba) uses a static permittivity of 16.9 to 19.1 by axis.", "Only the nearest neighbours are listed, so longer bonds may be left out."], "structure": {"cell": {"a": 7.66, "c": 8.54}, "sites": [["Ba", "2a", 0, 0, 0], ["Ba", "2c", 0, 0.5, 0.0287], ["Ge", "4e", 0.1666, 0.5, 0.6174], ["Ge", "4e", 0.3321, 0.5, 0.369], ["P", "8f", 0.2349, 0.2503, 0.7588]], "relaxed_in": "r²SCAN", "starting_structure": "a measured one from the Crystallography Open Database"}, "values": {"host_band_gap_eV": 1.25, "stable_charges": [0, -1], "transition_levels": [{"charges": "0/-1", "above_valence_band_eV": 0.36, "below_conduction_band_eV": 0.89}]}, "ground_state": {"method": "r²SCAN", "program": "our DFT code", "energy_above_hull_meV_per_atom": 0, "magnetic_order": "none"}, "notes_on_the_results": {"notes": ["VASP then ran HSE06 on four of the defect's structures and on the perfect cell, with the atoms held. Those are the states that were stable in r²SCAN or might become so, and the hybrid hasn't tested any other charge. The valence-band top is the perfect cell's highest level, moved by r²SCAN's step from its k-point to the true top, and the gap of 1.3 eV is HSE06's by our DFT code.", "As the Fermi level rises through the gap, the defect's charge goes from 0 to −1. (0/−1) lies 0.36 eV above the valence-band top and 0.89 eV below the conduction-band bottom. No positive state was found to be stable in the gap (though the crossing (+1/0) lies only 0.29 eV inside the valence band).", "Counting from the valence-band top, the study from r²SCAN's energies, in the same gap, has (0/−1) at 0.35 eV.", "At a charge of −1, it has 2 Ge at 1.95 Å, where P had 2 Ge at 2.32 Å. At a charge of 0, with one unpaired electron and 61% of the atoms' spin on one C, it has 2 Ge at 1.97 Å, where P had 2 Ge at 2.32 Å, and lies 0.5 Å off the site.", "The remaining notes are on the crystal's structure and ground state.", "At its size, the gap in r²SCAN is typically 20 to 40% too narrow, by our tests, and can be under half the real one."]}, "run_times": {"this_property": ["Our DFT code, r²SCAN single point (20 atoms, 3×3×3 k-mesh): 14 s on 4 vCPUs (AMD EPYC).", "Our DFT code, HSE06 single point with band energies (20 atoms, 32 k-points, bands at 2 k-points): 2.1 min on 32 vCPUs (AMD EPYC).", "Our DFT code, r²SCAN single point with band energies (20 atoms, 54 k-points, bands at 4 k-points): 35 s on 4 vCPUs (AMD EPYC).", "Our DFT code, r²SCAN DFPT Γ-point phonons, permittivity and Born charges with their ground state (20 atoms, 48 k-points, 192-point k-mesh for the density and further k-points of its own for the field's response): 12 min on 4 vCPUs (Intel Xeon 6975P-C).", "pydefect, finite-size charge corrections, 17 runs: 2 to 4 s each on 4 vCPUs (Intel Xeon), summing to 47 s.", "Its runs, timed or not, include those on the perfect crystal, and the semilocal search for the defect's structures."]}}